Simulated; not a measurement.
{"material": "amorphous Hf₇₀Ta₁₆Si₁₄ oxide", "family": "amorphous high-κ oxides", "design": {"base": "Hf", "second": "Si", "second_percent": 14, "third": "Ta", "third_percent": 16, "fourth": null, "fourth_percent": 0, "nitrogen": 0}, "nominal_atomic_percent": {"Hf": 22.73, "O": 67.53, "Si": 4.55, "Ta": 5.19}, "method": "One cell of this glass, which learned potentials quenched from the melt and DFT then relaxed. One cell's values scatter about the glass's. Springs kept the hot anions from pairing. So fast a quench leaves more disorder than a real glass has, and the composition may really crystallise or unmix. VASP then calculated the cells in r²SCAN+rVV10 at one k-point, without spin. A learned potential proposes how the ions follow a strain or a field, and directions in which it slides are pinned. That can leave one cell's modulus a fifth too high. The moduli are Voigt's averages, an upper bound. Neighbours are counted within 1.32 times the cation's usual distance to its three nearest anions, and their means are over the cations. The mean bond length averages each kind of bond's median. The formation energy is from the elements' crystals and molecules, with no correction. The electrons' responses are plain r²SCAN's. The spectrum is of independent electrons on a finer mesh, with the empty bands raised by HSE06's shift. Tauc's line is fitted where α is 30,000 to 200,000 per cm, and no gap is given where it ends well below the cells' lowest transitions. The index is at 633 nm, from ε∞ in a finite field, with that spectrum's dispersion.", "check_against_measurements": {"summary": "Against measurements on dense films and bulk glasses of oxides and oxynitrides, this method's mean error, and its root-mean-square error in a change, were: density 1% low and 5% (45 cases); Young's modulus 18% low and 21% (29 cases); index 1% high and 3% (34 cases); dielectric constant κ 3% low and 37% (76 cases); Tauc gap 13% low and 23% (31 cases, and 1 with no value). Over amorphous materials of all sorts, they were 1% high and 2% for 50 bond lengths, and 1% high and 13% for 53 coordination numbers. No formation energy or thermal conductivity was compared.", "properties": {"density": {"bar": "met", "least_change_taken_as_resolved": "12%"}, "Young's modulus": {"bar": "missed, with an error in a change of 21% (23% among films), against a bar of 11% and 64% for predicting no change", "least_change_taken_as_resolved": "26%"}, "refractive index": {"bar": "missed, with an error in a change of 4.1% among films, against a bar of 3.5% and 19% for predicting no change", "least_change_taken_as_resolved": "7%"}, "dielectric constant κ": {"bar": "missed, with an error in a change of 37% (45% among films), against a bar of 15% and 90% for predicting no change", "least_change_taken_as_resolved": "57%"}, "Tauc gap": {"bar": "missed, with an error in a change of 23%, against a bar of 9% and 39% for predicting no change", "least_change_taken_as_resolved": "26%"}, "mean bond length": {"bar": "missed, with an error in a change of 2.7% among films, against a bar of 2% and 22% for predicting no change", "least_change_taken_as_resolved": "4%"}, "mean coordination number": {"bar": "missed, with an error in a change of 13% (15% among films), against a bar of 10% and 69% for predicting no change", "least_change_taken_as_resolved": "17%"}}}, "atoms_in_the_cell": {"Hf": 23, "O": 69, "Si": 4, "Ta": 6}, "density_g_per_cm3": 8.398, "youngs_modulus_gpa": 143.15, "mean_coordination": 6.182, "mean_bond_length_angstrom": 2.059, "formation_energy_ev_per_atom": -3.498, "static_dielectric_constant": 15.462, "refractive_index": 2.044, "tauc_gap_ev": 5.263, "bulk_modulus_gpa": 111.923, "shear_modulus_gpa": 55.621, "electronic_dielectric_constant": 4.055, "hse06_gap_between_levels_at_gamma_ev": 4.883, "failures": [], "structure_from_the_learned_potential": {"cubic_cell_side_angstrom": 10.865, "positions_angstrom": {"Hf": [[7.222, 5.64, 3.646], [0.629, 5.263, 10.697], [4.431, 8.861, 3.586], [8.78, 7.64, 9.058], [9.368, 2.715, 8.862], [9.798, 7.363, 5.002], [4.186, 2.304, 10.744], [1.909, 0.858, 8.345], [7.418, 9.453, 5.908], [9.642, 3.206, 1.905], [3.02, 1.271, 3.128], [0.377, 5.68, 7.547], [9.72, 6.863, 1.813], [7.842, 2.531, 5.729], [9.741, 0.069, 10.498], [10.201, 0.197, 6.714], [3.424, 7.115, 0.958], [10.183, 10.41, 3.197], [1.128, 8.79, 8.969], [6.99, 8.557, 0.936], [4.115, 4.727, 4.647], [4.146, 9.793, 6.768], [7.178, 6.101, 6.703]], "O": [[7.759, 4.506, 5.5], [3.162, 5.926, 6.088], [4.701, 8.274, 7.943], [8.12, 10.057, 3.842], [7.206, 1.631, 4.094], [9.878, 9.391, 9.132], [0.828, 9.957, 7.354], [9.143, 1.138, 2.321], [5.928, 2.061, 6.494], [6.0, 10.413, 7.341], [1.346, 0.098, 2.77], [9.644, 2.475, 6.657], [7.534, 2.868, 8.052], [1.9, 4.99, 8.834], [7.427, 8.077, 7.388], [9.396, 6.425, 7.041], [2.969, 9.988, 8.415], [3.311, 2.891, 1.796], [3.035, 8.531, 5.418], [0.801, 3.751, 1.536], [10.333, 4.415, 8.958], [9.65, 2.224, 0.014], [4.205, 2.518, 4.508], [3.843, 10.719, 4.176], [10.507, 0.689, 4.801], [2.605, 4.941, 3.364], [7.001, 8.636, 9.746], [0.721, 6.767, 1.126], [1.839, 7.378, 7.641], [9.534, 9.185, 5.903], [5.58, 9.022, 5.237], [10.553, 1.113, 8.672], [7.363, 6.162, 8.97], [5.569, 4.333, 3.124], [7.716, 3.862, 2.171], [1.66, 2.48, 3.955], [7.428, 7.02, 2.207], [3.253, 0.49, 1.069], [9.681, 5.037, 0.789], [3.865, 3.707, 6.553], [7.952, 10.38, 0.915], [5.715, 5.883, 5.071], [5.499, 3.797, 0.491], [10.685, 9.943, 1.191], [10.843, 6.932, 9.341], [3.629, 1.005, 6.866], [2.283, 8.481, 10.673], [5.919, 9.738, 2.393], [5.952, 1.757, 1.859], [1.116, 1.601, 6.622], [9.806, 3.148, 3.964], [8.843, 7.776, 0.262], [8.113, 0.699, 9.337], [1.101, 10.651, 10.127], [5.396, 5.84, 7.652], [4.438, 3.584, 9.106], [8.113, 0.453, 6.592], [4.04, 6.279, 9.707], [10.223, 8.35, 3.272], [0.683, 4.334, 6.123], [2.649, 5.171, 0.72], [4.418, 7.027, 2.719], [2.5, 2.108, 9.716], [0.814, 6.904, 5.494], [5.2, 7.82, 0.239], [9.36, 5.865, 3.577], [7.746, 7.271, 5.025], [2.82, 8.806, 2.156], [5.393, 1.118, 9.649]], "Si": [[2.284, 7.27, 6.062], [6.146, 3.412, 1.886], [2.323, 4.166, 1.992], [4.367, 2.217, 6.101]], "Ta": [[5.646, 7.294, 9.145], [1.859, 10.064, 1.035], [6.637, 1.085, 8.297], [3.744, 4.964, 8.236], [7.254, 0.423, 2.615], [0.337, 2.733, 5.23]]}}, "structure_relaxed_by_dft": {"cubic_cell_side_angstrom": 10.82, "positions_angstrom": {"Hf": [[7.182, 5.635, 3.634], [0.617, 5.218, 10.636], [4.401, 8.79, 3.585], [8.752, 7.633, 9.004], [9.316, 2.709, 8.818], [9.751, 7.314, 4.974], [4.203, 2.29, 10.722], [1.929, 0.869, 8.341], [7.385, 9.424, 5.855], [9.59, 3.188, 1.921], [3.006, 1.235, 3.138], [0.374, 5.667, 7.506], [9.679, 6.835, 1.791], [7.885, 2.535, 5.628], [9.716, 0.091, 10.449], [10.172, 0.169, 6.729], [3.396, 7.038, 0.965], [10.14, 10.359, 3.21], [1.151, 8.754, 8.943], [6.959, 8.532, 0.912], [4.085, 4.738, 4.61], [4.12, 9.785, 6.711], [7.14, 6.084, 6.68]], "O": [[7.729, 4.509, 5.47], [3.152, 5.902, 6.073], [4.688, 8.241, 7.864], [8.07, 9.997, 3.808], [7.126, 1.616, 4.039], [9.831, 9.394, 9.038], [0.884, 9.908, 7.315], [9.108, 1.131, 2.329], [5.943, 2.067, 6.399], [5.974, 10.386, 7.253], [1.356, 0.016, 2.823], [9.631, 2.468, 6.676], [7.489, 2.898, 8.001], [1.868, 4.944, 8.801], [7.417, 8.062, 7.341], [9.349, 6.394, 7.005], [2.986, 9.959, 8.407], [3.301, 2.859, 1.808], [3.014, 8.494, 5.375], [0.769, 3.706, 1.546], [10.271, 4.417, 8.924], [9.619, 2.22, 0.037], [4.141, 2.522, 4.477], [3.848, 10.673, 4.243], [10.444, 0.686, 4.814], [2.541, 4.927, 3.355], [6.954, 8.634, 9.688], [0.735, 6.737, 1.101], [1.867, 7.342, 7.633], [9.509, 9.146, 5.865], [5.562, 8.939, 5.207], [10.558, 1.127, 8.653], [7.328, 6.161, 8.942], [5.536, 4.313, 3.123], [7.676, 3.864, 2.159], [1.59, 2.453, 3.871], [7.432, 7.017, 2.192], [3.248, 0.455, 1.11], [9.627, 5.014, 0.789], [3.882, 3.718, 6.521], [7.925, 10.355, 0.884], [5.688, 5.873, 5.078], [5.467, 3.842, 0.478], [10.635, 9.909, 1.198], [10.8, 6.924, 9.292], [3.644, 1.038, 6.879], [2.306, 8.442, 10.635], [5.869, 9.703, 2.366], [5.901, 1.765, 1.792], [1.152, 1.591, 6.59], [9.642, 3.08, 4.042], [8.82, 7.778, 0.24], [8.117, 0.748, 9.259], [1.104, 10.595, 10.103], [5.368, 5.803, 7.646], [4.398, 3.547, 9.069], [8.089, 0.477, 6.54], [3.985, 6.267, 9.672], [10.191, 8.303, 3.253], [0.698, 4.317, 6.086], [2.626, 5.101, 0.708], [4.416, 6.934, 2.741], [2.484, 2.094, 9.756], [0.801, 6.874, 5.504], [5.178, 7.76, 0.258], [9.326, 5.817, 3.553], [7.71, 7.249, 4.99], [2.809, 8.71, 2.167], [5.385, 1.108, 9.587]], "Si": [[2.279, 7.246, 6.047], [6.112, 3.422, 1.869], [2.29, 4.116, 1.996], [4.371, 2.228, 6.065]], "Ta": [[5.607, 7.277, 9.108], [1.849, 9.988, 1.052], [6.618, 1.112, 8.211], [3.715, 4.941, 8.203], [7.201, 0.415, 2.575], [0.334, 2.698, 5.227]]}}, "run_times": ["melt and quench on the learned potential PET-MAD-S 1.6 (with VASP's single points, to correct its pressure), 6 runs (98 to 102 atoms): 5,696 to 6,839 s each on 4 vCPUs (AMD EPYC).", "r²SCAN+rVV10 relaxation in VASP, 6 runs (98 to 102 atoms): 456 to 976 s each on 16 vCPUs (AMD EPYC).", "r²SCAN response to a field in VASP, 4 runs (98 to 102 atoms): 1,357 to 2,882 s each on 16 vCPUs (AMD EPYC, Intel Xeon).", "r²SCAN+rVV10 force constants in VASP, 4 runs (98 to 102 atoms): 730 to 1,311 s each on 16 vCPUs (AMD EPYC).", "r²SCAN+rVV10 elastic constants in VASP, 6 runs (98 to 102 atoms): 791 to 1,374 s each on 16 vCPUs (AMD EPYC, Intel Xeon).", "HSE06 levels in VASP, 4 runs (98 to 102 atoms): 149 to 263 s each on 16 vCPUs (AMD EPYC, Intel Xeon).", "r²SCAN optical spectrum in VASP, 4 runs (98 to 102 atoms): 424 to 789 s each on 16 vCPUs (AMD EPYC, Intel Xeon)."]}